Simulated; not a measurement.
{"series": "dissociative adsorption, as the crystal changes (reaction: SiHCl₃(g) → SiHCl₂* + Cl*; face: (001)-2×1; cover of the other sites: H; strain: that of growth on Ge; at the two atoms of one dimer (bare Ge and bare Ge))", "what_changes": "the crystal", "about": "These values are gathered from the members' own records, and the series may have further members that aren't given here. A pair of members is compared in the methods that have both. The methods disagree on it if two put it in opposite orders, each by more than any stated margin, and it's otherwise too close to tell if one is within that margin. Signs are counted likewise. A percentage is null where the mean size is within the margin. Agreement between methods doesn't show that they're right.", "quantities": [{"quantity": "the barrier from the lowest earlier minimum on the surface to the saddle, in eV", "methods_and_checks": [{"for": ["Ge"], "about": "Plane-wave PAW DFT on slabs in the DFT code, with no zero-point terms. A learned potential proposed the structures, r²SCAN+rVV10 converged them, and any other method is a single point on those. This sort of step missed our check against measurements. Against 3 measured activation energies of hydrides' and HCl's sticking on Si(001) and Ge(001), with zero-point terms added and the lowest of our mechanisms for each, r²SCAN+rVV10 was off by 0.33 eV on average (98% of their mean size), and too low in each. On the same structures the error was 0.26 eV (77%) in HSE06-D3(BJ), 0.21 eV (62%) in rev-vdW-DF2, 0.19 eV (57%) in RPBE. An apparent activation energy of sticking is only a rough measure of the saddle's energy from the gas. RPBE has no dispersion term, so can put a state that dispersion binds, as it does a large adsorbed molecule, far too high. The methods' agreement is therefore also counted without it. A value “on a cluster” is a hybrid's on the slab, corrected to the named method on a cluster that is cut from it, and so isn't independent of that hybrid's."}, {"for": ["Ge₀.₈₇₅Sn₀.₁₂₅"], "about": "Plane-wave PAW DFT on slabs in the DFT code, with no zero-point terms. A learned potential proposed the structures, r²SCAN+rVV10 converged them, and any other method is a single point on those. This sort of step missed our check against measurements. Against 3 measured activation energies of hydrides' and HCl's sticking on Si(001) and Ge(001), with zero-point terms added and the lowest of our mechanisms for each, r²SCAN+rVV10 was off by 0.33 eV on average (98% of their mean size), and too low in each. On the same structures the error was 0.26 eV (77%) in HSE06-D3(BJ), 0.21 eV (62%) in rev-vdW-DF2, 0.19 eV (57%) in RPBE. An apparent activation energy of sticking is only a rough measure of the saddle's energy from the gas. RPBE has no dispersion term, so can put a state that dispersion binds, as it does a large adsorbed molecule, far too high. The methods' agreement is therefore also counted without it."}], "members": [{"member": "Ge", "r²SCAN+rVV10": 0.35, "HSE06-D3(BJ)": 0.35, "rev-vdW-DF2": 0.43, "RPBE": 0.52, "ωB97M-V on a cluster": 0.47}, {"member": "Ge₀.₈₇₅Sn₀.₁₂₅", "note": "Its own record lists a doubt.", "r²SCAN+rVV10": 0.42, "HSE06-D3(BJ)": 0.43, "rev-vdW-DF2": 0.51, "RPBE": 0.59}], "agreement": {"margin": 0.03, "all methods but RPBE and ωB97M-V on a cluster": {"on_each_member's_sign": {"agree": 2, "disagree": 0}, "on_each_pair's_order": {"agree": 1, "disagree": 0}}, "all methods": {"on_each_member's_sign": {"agree": 2, "disagree": 0}, "on_each_pair's_order": {"agree": 1, "disagree": 0}}, "HSE06-D3(BJ) against r²SCAN+rVV10": {"on_each_member's_sign": {"agree": 2, "disagree": 0}, "on_each_pair's_order": {"agree": 1, "disagree": 0}, "mean_difference": 0.005, "mean_absolute_difference_as_percent_of_the_mean_size": 1.3, "mean_absolute_difference_in_changes_between_members_as_percent_of_their_mean_size": 14.3}, "rev-vdW-DF2 against r²SCAN+rVV10": {"on_each_member's_sign": {"agree": 2, "disagree": 0}, "on_each_pair's_order": {"agree": 1, "disagree": 0}, "mean_difference": 0.085, "mean_absolute_difference_as_percent_of_the_mean_size": 22.1, "mean_absolute_difference_in_changes_between_members_as_percent_of_their_mean_size": 14.3}, "RPBE against r²SCAN+rVV10": {"on_each_member's_sign": {"agree": 2, "disagree": 0}, "on_each_pair's_order": {"agree": 1, "disagree": 0}, "mean_difference": 0.17, "mean_absolute_difference_as_percent_of_the_mean_size": 44.2, "mean_absolute_difference_in_changes_between_members_as_percent_of_their_mean_size": 0.0}}}, {"quantity": "the largest rise on the whole way from the reactants to the products, any desorption included, in eV", "methods_and_checks": [{"for": ["Ge"], "about": "Plane-wave PAW DFT on slabs in the DFT code, with no zero-point terms. A learned potential proposed the structures, r²SCAN+rVV10 converged them, and any other method is a single point on those. This sort of step missed our check against measurements. Against 3 measured activation energies of hydrides' and HCl's sticking on Si(001) and Ge(001), with zero-point terms added and the lowest of our mechanisms for each, r²SCAN+rVV10 was off by 0.33 eV on average (98% of their mean size), and too low in each. On the same structures the error was 0.26 eV (77%) in HSE06-D3(BJ), 0.21 eV (62%) in rev-vdW-DF2, 0.19 eV (57%) in RPBE. An apparent activation energy of sticking is only a rough measure of the saddle's energy from the gas. RPBE has no dispersion term, so can put a state that dispersion binds, as it does a large adsorbed molecule, far too high. The methods' agreement is therefore also counted without it. A value “on a cluster” is a hybrid's on the slab, corrected to the named method on a cluster that is cut from it, and so isn't independent of that hybrid's."}, {"for": ["Ge₀.₈₇₅Sn₀.₁₂₅"], "about": "Plane-wave PAW DFT on slabs in the DFT code, with no zero-point terms. A learned potential proposed the structures, r²SCAN+rVV10 converged them, and any other method is a single point on those. This sort of step missed our check against measurements. Against 3 measured activation energies of hydrides' and HCl's sticking on Si(001) and Ge(001), with zero-point terms added and the lowest of our mechanisms for each, r²SCAN+rVV10 was off by 0.33 eV on average (98% of their mean size), and too low in each. On the same structures the error was 0.26 eV (77%) in HSE06-D3(BJ), 0.21 eV (62%) in rev-vdW-DF2, 0.19 eV (57%) in RPBE. An apparent activation energy of sticking is only a rough measure of the saddle's energy from the gas. RPBE has no dispersion term, so can put a state that dispersion binds, as it does a large adsorbed molecule, far too high. The methods' agreement is therefore also counted without it."}], "members": [{"member": "Ge", "r²SCAN+rVV10": 0.35, "HSE06-D3(BJ)": 0.35, "rev-vdW-DF2": 0.43, "RPBE": 0.66, "ωB97M-V on a cluster": 0.47}, {"member": "Ge₀.₈₇₅Sn₀.₁₂₅", "note": "Its own record lists a doubt.", "r²SCAN+rVV10": 0.42, "HSE06-D3(BJ)": 0.43, "rev-vdW-DF2": 0.51, "RPBE": 0.77}], "agreement": {"margin": 0.03, "all methods but RPBE and ωB97M-V on a cluster": {"on_each_member's_sign": {"agree": 2, "disagree": 0}, "on_each_pair's_order": {"agree": 1, "disagree": 0}}, "all methods": {"on_each_member's_sign": {"agree": 2, "disagree": 0}, "on_each_pair's_order": {"agree": 1, "disagree": 0}}, "HSE06-D3(BJ) against r²SCAN+rVV10": {"on_each_member's_sign": {"agree": 2, "disagree": 0}, "on_each_pair's_order": {"agree": 1, "disagree": 0}, "mean_difference": 0.005, "mean_absolute_difference_as_percent_of_the_mean_size": 1.3, "mean_absolute_difference_in_changes_between_members_as_percent_of_their_mean_size": 14.3}, "rev-vdW-DF2 against r²SCAN+rVV10": {"on_each_member's_sign": {"agree": 2, "disagree": 0}, "on_each_pair's_order": {"agree": 1, "disagree": 0}, "mean_difference": 0.085, "mean_absolute_difference_as_percent_of_the_mean_size": 22.1, "mean_absolute_difference_in_changes_between_members_as_percent_of_their_mean_size": 14.3}, "RPBE against r²SCAN+rVV10": {"on_each_member's_sign": {"agree": 2, "disagree": 0}, "on_each_pair's_order": {"agree": 1, "disagree": 0}, "mean_difference": 0.33, "mean_absolute_difference_as_percent_of_the_mean_size": 85.7, "mean_absolute_difference_in_changes_between_members_as_percent_of_their_mean_size": 57.1}}}, {"quantity": "the saddle's energy from the gas, in eV", "methods_and_checks": [{"for": ["Ge"], "about": "Plane-wave PAW DFT on slabs in the DFT code, with no zero-point terms. A learned potential proposed the structures, r²SCAN+rVV10 converged them, and any other method is a single point on those. This sort of step missed our check against measurements. Against 3 measured activation energies of hydrides' and HCl's sticking on Si(001) and Ge(001), with zero-point terms added and the lowest of our mechanisms for each, r²SCAN+rVV10 was off by 0.33 eV on average (98% of their mean size), and too low in each. On the same structures the error was 0.26 eV (77%) in HSE06-D3(BJ), 0.21 eV (62%) in rev-vdW-DF2, 0.19 eV (57%) in RPBE. An apparent activation energy of sticking is only a rough measure of the saddle's energy from the gas. RPBE has no dispersion term, so can put a state that dispersion binds, as it does a large adsorbed molecule, far too high. The methods' agreement is therefore also counted without it. A value “on a cluster” is a hybrid's on the slab, corrected to the named method on a cluster that is cut from it, and so isn't independent of that hybrid's."}, {"for": ["Ge₀.₈₇₅Sn₀.₁₂₅"], "about": "Plane-wave PAW DFT on slabs in the DFT code, with no zero-point terms. A learned potential proposed the structures, r²SCAN+rVV10 converged them, and any other method is a single point on those. This sort of step missed our check against measurements. Against 3 measured activation energies of hydrides' and HCl's sticking on Si(001) and Ge(001), with zero-point terms added and the lowest of our mechanisms for each, r²SCAN+rVV10 was off by 0.33 eV on average (98% of their mean size), and too low in each. On the same structures the error was 0.26 eV (77%) in HSE06-D3(BJ), 0.21 eV (62%) in rev-vdW-DF2, 0.19 eV (57%) in RPBE. An apparent activation energy of sticking is only a rough measure of the saddle's energy from the gas. RPBE has no dispersion term, so can put a state that dispersion binds, as it does a large adsorbed molecule, far too high. The methods' agreement is therefore also counted without it."}], "members": [{"member": "Ge", "r²SCAN+rVV10": -0.03, "HSE06-D3(BJ)": -0.16, "rev-vdW-DF2": 0.07, "RPBE": 0.66, "ωB97M-V on a cluster": -0.04}, {"member": "Ge₀.₈₇₅Sn₀.₁₂₅", "note": "Its own record lists a doubt.", "r²SCAN+rVV10": 0.03, "HSE06-D3(BJ)": -0.11, "rev-vdW-DF2": 0.16, "RPBE": 0.77}], "agreement": {"margin": 0.03, "all methods but RPBE and ωB97M-V on a cluster": {"on_each_member's_sign": {"agree": 0, "disagree": 2}, "on_each_pair's_order": {"agree": 1, "disagree": 0}}, "all methods": {"on_each_member's_sign": {"agree": 0, "disagree": 2}, "on_each_pair's_order": {"agree": 1, "disagree": 0}}, "HSE06-D3(BJ) against r²SCAN+rVV10": {"on_each_member's_sign": {"agree": 0, "disagree": 0, "too_close_to_tell": 2}, "on_each_pair's_order": {"agree": 1, "disagree": 0}, "mean_difference": -0.135, "mean_absolute_difference_as_percent_of_the_mean_size": null, "mean_absolute_difference_in_changes_between_members_as_percent_of_their_mean_size": 16.7}, "rev-vdW-DF2 against r²SCAN+rVV10": {"on_each_member's_sign": {"agree": 0, "disagree": 0, "too_close_to_tell": 2}, "on_each_pair's_order": {"agree": 1, "disagree": 0}, "mean_difference": 0.115, "mean_absolute_difference_as_percent_of_the_mean_size": null, "mean_absolute_difference_in_changes_between_members_as_percent_of_their_mean_size": 50.0}, "RPBE against r²SCAN+rVV10": {"on_each_member's_sign": {"agree": 0, "disagree": 0, "too_close_to_tell": 2}, "on_each_pair's_order": {"agree": 1, "disagree": 0}, "mean_difference": 0.715, "mean_absolute_difference_as_percent_of_the_mean_size": null, "mean_absolute_difference_in_changes_between_members_as_percent_of_their_mean_size": 83.3}}}, {"quantity": "the adsorption energy, in eV", "methods_and_checks": [{"for": ["Ge"], "about": "Plane-wave PAW DFT on slabs in the DFT code, with no zero-point terms. A learned potential proposed the structures, r²SCAN+rVV10 converged them, and any other method is a single point on those. This sort of step missed our check against measurements. Against 3 measured activation energies of hydrides' and HCl's sticking on Si(001) and Ge(001), with zero-point terms added and the lowest of our mechanisms for each, r²SCAN+rVV10 was off by 0.33 eV on average (98% of their mean size), and too low in each. On the same structures the error was 0.26 eV (77%) in HSE06-D3(BJ), 0.21 eV (62%) in rev-vdW-DF2, 0.19 eV (57%) in RPBE. An apparent activation energy of sticking is only a rough measure of the saddle's energy from the gas. RPBE has no dispersion term, so can put a state that dispersion binds, as it does a large adsorbed molecule, far too high. The methods' agreement is therefore also counted without it. A value “on a cluster” is a hybrid's on the slab, corrected to the named method on a cluster that is cut from it, and so isn't independent of that hybrid's."}, {"for": ["Ge₀.₈₇₅Sn₀.₁₂₅"], "about": "Plane-wave PAW DFT on slabs in the DFT code, with no zero-point terms. A learned potential proposed the structures, r²SCAN+rVV10 converged them, and any other method is a single point on those. This sort of step missed our check against measurements. Against 3 measured activation energies of hydrides' and HCl's sticking on Si(001) and Ge(001), with zero-point terms added and the lowest of our mechanisms for each, r²SCAN+rVV10 was off by 0.33 eV on average (98% of their mean size), and too low in each. On the same structures the error was 0.26 eV (77%) in HSE06-D3(BJ), 0.21 eV (62%) in rev-vdW-DF2, 0.19 eV (57%) in RPBE. An apparent activation energy of sticking is only a rough measure of the saddle's energy from the gas. RPBE has no dispersion term, so can put a state that dispersion binds, as it does a large adsorbed molecule, far too high. The methods' agreement is therefore also counted without it."}], "members": [{"member": "Ge", "r²SCAN+rVV10": -0.38, "HSE06-D3(BJ)": -0.52, "rev-vdW-DF2": -0.35, "RPBE": 0.14, "ωB97M-V on a cluster": -0.51}, {"member": "Ge₀.₈₇₅Sn₀.₁₂₅", "note": "Its own record lists a doubt.", "r²SCAN+rVV10": -0.39, "HSE06-D3(BJ)": -0.54, "rev-vdW-DF2": -0.35, "RPBE": 0.17}], "agreement": {"margin": 0.03, "all methods but RPBE and ωB97M-V on a cluster": {"on_each_member's_sign": {"agree": 2, "disagree": 0}, "on_each_pair's_order": {"agree": 0, "disagree": 0, "too_close_to_tell": 1}}, "all methods": {"on_each_member's_sign": {"agree": 0, "disagree": 2}, "on_each_pair's_order": {"agree": 0, "disagree": 0, "too_close_to_tell": 1}}, "HSE06-D3(BJ) against r²SCAN+rVV10": {"on_each_member's_sign": {"agree": 2, "disagree": 0}, "on_each_pair's_order": {"agree": 0, "disagree": 0, "too_close_to_tell": 1}, "mean_difference": -0.145, "mean_absolute_difference_as_percent_of_the_mean_size": 37.7, "mean_absolute_difference_in_changes_between_members_as_percent_of_their_mean_size": null}, "rev-vdW-DF2 against r²SCAN+rVV10": {"on_each_member's_sign": {"agree": 2, "disagree": 0}, "on_each_pair's_order": {"agree": 0, "disagree": 0, "too_close_to_tell": 1}, "mean_difference": 0.035, "mean_absolute_difference_as_percent_of_the_mean_size": 9.1, "mean_absolute_difference_in_changes_between_members_as_percent_of_their_mean_size": null}, "RPBE against r²SCAN+rVV10": {"on_each_member's_sign": {"agree": 0, "disagree": 2}, "on_each_pair's_order": {"agree": 0, "disagree": 0, "too_close_to_tell": 1}, "mean_difference": 0.54, "mean_absolute_difference_as_percent_of_the_mean_size": 140.3, "mean_absolute_difference_in_changes_between_members_as_percent_of_their_mean_size": null}}}, {"quantity": "the reaction energy, in eV", "methods_and_checks": [{"for": ["Ge"], "about": "Plane-wave PAW DFT on slabs in the DFT code, with no zero-point terms. A learned potential proposed the structures, r²SCAN+rVV10 converged them, and any other method is a single point on those. This sort of step missed our check against measurements. Against 3 measured activation energies of hydrides' and HCl's sticking on Si(001) and Ge(001), with zero-point terms added and the lowest of our mechanisms for each, r²SCAN+rVV10 was off by 0.33 eV on average (98% of their mean size), and too low in each. On the same structures the error was 0.26 eV (77%) in HSE06-D3(BJ), 0.21 eV (62%) in rev-vdW-DF2, 0.19 eV (57%) in RPBE. An apparent activation energy of sticking is only a rough measure of the saddle's energy from the gas. RPBE has no dispersion term, so can put a state that dispersion binds, as it does a large adsorbed molecule, far too high. The methods' agreement is therefore also counted without it. A value “on a cluster” is a hybrid's on the slab, corrected to the named method on a cluster that is cut from it, and so isn't independent of that hybrid's."}, {"for": ["Ge₀.₈₇₅Sn₀.₁₂₅"], "about": "Plane-wave PAW DFT on slabs in the DFT code, with no zero-point terms. A learned potential proposed the structures, r²SCAN+rVV10 converged them, and any other method is a single point on those. This sort of step missed our check against measurements. Against 3 measured activation energies of hydrides' and HCl's sticking on Si(001) and Ge(001), with zero-point terms added and the lowest of our mechanisms for each, r²SCAN+rVV10 was off by 0.33 eV on average (98% of their mean size), and too low in each. On the same structures the error was 0.26 eV (77%) in HSE06-D3(BJ), 0.21 eV (62%) in rev-vdW-DF2, 0.19 eV (57%) in RPBE. An apparent activation energy of sticking is only a rough measure of the saddle's energy from the gas. RPBE has no dispersion term, so can put a state that dispersion binds, as it does a large adsorbed molecule, far too high. The methods' agreement is therefore also counted without it."}], "members": [{"member": "Ge", "r²SCAN+rVV10": -1.7, "HSE06-D3(BJ)": -1.94, "rev-vdW-DF2": -1.39, "RPBE": -0.64}, {"member": "Ge₀.₈₇₅Sn₀.₁₂₅", "note": "Its own record lists a doubt.", "r²SCAN+rVV10": -1.6, "HSE06-D3(BJ)": -1.84, "rev-vdW-DF2": -1.26, "RPBE": -0.61}], "agreement": {"margin": 0.03, "all methods but RPBE": {"on_each_member's_sign": {"agree": 2, "disagree": 0}, "on_each_pair's_order": {"agree": 1, "disagree": 0}}, "all methods": {"on_each_member's_sign": {"agree": 2, "disagree": 0}, "on_each_pair's_order": {"agree": 0, "disagree": 0, "too_close_to_tell": 1}}, "HSE06-D3(BJ) against r²SCAN+rVV10": {"on_each_member's_sign": {"agree": 2, "disagree": 0}, "on_each_pair's_order": {"agree": 1, "disagree": 0}, "mean_difference": -0.24, "mean_absolute_difference_as_percent_of_the_mean_size": 14.5, "mean_absolute_difference_in_changes_between_members_as_percent_of_their_mean_size": 0.0}, "rev-vdW-DF2 against r²SCAN+rVV10": {"on_each_member's_sign": {"agree": 2, "disagree": 0}, "on_each_pair's_order": {"agree": 1, "disagree": 0}, "mean_difference": 0.325, "mean_absolute_difference_as_percent_of_the_mean_size": 19.7, "mean_absolute_difference_in_changes_between_members_as_percent_of_their_mean_size": 30.0}, "RPBE against r²SCAN+rVV10": {"on_each_member's_sign": {"agree": 2, "disagree": 0}, "on_each_pair's_order": {"agree": 0, "disagree": 0, "too_close_to_tell": 1}, "mean_difference": 1.03, "mean_absolute_difference_as_percent_of_the_mean_size": 62.1, "mean_absolute_difference_in_changes_between_members_as_percent_of_their_mean_size": 70.0}}}]}